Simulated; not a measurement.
{"material": "amorphous Ti₄₉Zr₃₇Hf₁₄ oxide", "family": "amorphous high-κ oxides", "design": {"base": "Ti", "second": "Hf", "second_percent": 14, "third": "Zr", "third_percent": 37, "fourth": null, "fourth_percent": 0, "nitrogen": 0}, "nominal_atomic_percent": {"Hf": 4.67, "O": 66.67, "Ti": 16.33, "Zr": 12.33}, "method": "One cell of this glass, which learned potentials quenched from the melt and DFT then relaxed. One cell's values scatter about the glass's. Springs kept the hot anions from pairing. So fast a quench leaves more disorder than a real glass has, and the composition may really crystallise or unmix. VASP then calculated the cells in r²SCAN+rVV10 at one k-point, without spin. A cell counts as relaxed if no force is over 0.15 eV/Å. A learned potential proposes how the ions follow a strain or a field, and directions in which it slides are pinned. That can leave one cell's modulus a fifth too high. The moduli are Voigt's averages, an upper bound. Neighbours are counted within 1.32 times the cation's usual distance to its three nearest anions, and their means are over the cations. The mean bond length averages each kind of bond's median. The formation energy is from the elements' crystals and molecules, whose runs had their own cutoff and k-meshes, with no correction. The electrons' responses are plain r²SCAN's. The spectrum is of independent electrons on a finer mesh, with the empty bands raised by HSE06's shift. Tauc's line is fitted where α is 30,000 to 200,000 per cm, and no gap is given where it ends well below the cells' lowest transitions. The index is at 633 nm, from ε∞ in a finite field, with that spectrum's dispersion.", "check_against_measurements": {"summary": "Against measurements on dense films and bulk glasses of oxides and oxynitrides, this method's mean error, and its root-mean-square error in a change, were: density 1% low and 5% (45 cases); Young's modulus 18% low and 21% (29 cases); index 1% high and 3% (34 cases); dielectric constant κ 3% low and 37% (76 cases); Tauc gap 13% low and 23% (31 cases, and 1 with no value). Over amorphous materials of all sorts, they were 1% high and 2% for 50 bond lengths, and 1% high and 13% for 53 coordination numbers. No formation energy or thermal conductivity was compared.", "properties": {"density": {"bar": "met", "least_change_taken_as_resolved": "12%"}, "Young's modulus": {"bar": "missed, with an error in a change of 21% (23% among films), against a bar of 11% and 64% for predicting no change", "least_change_taken_as_resolved": "26%"}, "refractive index": {"bar": "missed, with an error in a change of 4.1% among films, against a bar of 3.5% and 19% for predicting no change", "least_change_taken_as_resolved": "7%"}, "dielectric constant κ": {"bar": "missed, with an error in a change of 37% (45% among films), against a bar of 15% and 90% for predicting no change", "least_change_taken_as_resolved": "57%"}, "Tauc gap": {"bar": "missed, with an error in a change of 23%, against a bar of 9% and 39% for predicting no change", "least_change_taken_as_resolved": "26%"}, "mean bond length": {"bar": "missed, with an error in a change of 2.7% among films, against a bar of 2% and 22% for predicting no change", "least_change_taken_as_resolved": "4%"}, "mean coordination number": {"bar": "missed, with an error in a change of 13% (15% among films), against a bar of 10% and 69% for predicting no change", "least_change_taken_as_resolved": "17%"}}}, "known_limit": "In the comparison with measurements, five of nine films with much La or Zr had a calculated κ of 1.6 to 1.8 times the measured one, though two of LaLuO₃ had a third too little. So a rise in κ that comes from adding either may not be real.", "atoms_in_the_cell": {"Hf": 5, "O": 66, "Ti": 16, "Zr": 12}, "density_g_per_cm3": 5.522, "youngs_modulus_gpa": 145.888, "mean_coordination": 6.242, "mean_bond_length_angstrom": 2.05, "formation_energy_ev_per_atom": -3.516, "static_dielectric_constant": 26.37, "refractive_index": 2.315, "tauc_gap_ev": 4.128, "bulk_modulus_gpa": 140.245, "shear_modulus_gpa": 54.985, "electronic_dielectric_constant": 5.102, "hse06_gap_between_levels_at_gamma_ev": 3.948, "failures": [], "structure_from_the_learned_potential": {"cubic_cell_side_angstrom": 10.483, "positions_angstrom": {"Hf": [[3.971, 0.953, 9.725], [4.561, 6.213, 9.385], [1.949, 8.467, 9.309], [4.156, 8.744, 7.109], [10.408, 6.569, 6.594]], "O": [[6.182, 7.246, 5.517], [3.326, 7.306, 0.254], [5.853, 6.995, 0.489], [2.241, 4.855, 3.094], [7.786, 10.064, 5.574], [3.04, 7.487, 2.891], [8.806, 9.104, 1.397], [3.604, 9.824, 3.274], [2.486, 9.754, 7.655], [1.405, 5.551, 5.581], [6.752, 3.007, 4.387], [4.202, 5.091, 5.694], [10.33, 10.159, 6.817], [5.6, 7.495, 8.024], [0.02, 0.912, 1.531], [3.253, 4.776, 8.55], [10.356, 2.894, 10.104], [8.11, 2.941, 8.543], [0.727, 4.652, 7.813], [5.104, 10.401, 8.241], [0.911, 2.481, 4.992], [9.143, 3.494, 5.761], [0.835, 7.97, 0.509], [10.453, 2.092, 7.719], [9.32, 5.87, 4.939], [0.349, 7.754, 8.216], [8.829, 5.604, 7.584], [2.073, 4.812, 0.515], [8.077, 1.755, 2.65], [5.499, 9.655, 5.884], [8.408, 8.257, 3.954], [3.126, 7.284, 8.199], [9.551, 0.554, 4.307], [2.438, 1.694, 8.542], [8.799, 8.039, 6.677], [4.554, 0.41, 1.336], [5.592, 8.092, 3.154], [6.993, 5.746, 3.561], [5.289, 2.998, 8.011], [4.696, 5.257, 2.617], [8.18, 8.025, 9.284], [0.952, 9.451, 2.822], [3.032, 9.783, 10.387], [0.521, 3.05, 2.5], [1.879, 0.035, 5.009], [4.441, 1.625, 5.058], [5.833, 1.82, 10.13], [8.141, 0.079, 8.261], [0.117, 6.373, 2.744], [8.164, 6.551, 1.424], [3.071, 2.506, 0.234], [6.426, 5.331, 8.724], [6.356, 0.211, 3.511], [0.564, 8.119, 5.193], [5.247, 2.509, 2.33], [6.819, 1.707, 6.312], [5.035, 4.486, 0.158], [6.739, 4.836, 6.203], [6.322, 9.457, 0.768], [2.875, 3.048, 6.496], [3.412, 7.915, 5.372], [7.552, 3.817, 0.63], [2.809, 1.999, 2.924], [10.398, 10.117, 9.581], [8.986, 4.301, 3.064], [8.341, 1.29, 0.191]], "Ti": [[9.329, 1.304, 9.198], [9.448, 3.734, 7.51], [7.667, 1.219, 4.425], [6.615, 8.76, 4.569], [9.371, 8.981, 8.224], [8.847, 6.63, 3.207], [6.408, 3.453, 9.393], [10.464, 9.601, 1.159], [7.038, 6.314, 7.277], [7.526, 8.075, 0.46], [4.352, 1.087, 3.359], [2.159, 8.842, 4.217], [9.652, 9.431, 5.296], [7.822, 4.413, 4.668], [2.644, 4.754, 6.767], [6.612, 0.167, 7.121]], "Zr": [[0.467, 4.361, 4.057], [4.587, 6.527, 4.212], [1.803, 6.452, 1.641], [1.538, 1.181, 6.734], [6.584, 1.013, 1.379], [1.745, 3.476, 9.444], [4.361, 8.841, 1.523], [9.31, 2.841, 1.429], [6.475, 5.281, 1.532], [3.508, 3.664, 1.854], [5.198, 3.179, 6.051], [0.958, 1.177, 3.378]]}}, "structure_relaxed_by_dft": {"cubic_cell_side_angstrom": 10.463, "positions_angstrom": {"Hf": [[3.954, 0.946, 9.702], [4.556, 6.19, 9.367], [1.962, 8.43, 9.275], [4.168, 8.721, 7.09], [10.38, 6.551, 6.593]], "O": [[6.193, 7.25, 5.539], [3.318, 7.274, 0.24], [5.844, 6.971, 0.484], [2.221, 4.819, 3.093], [7.786, 10.063, 5.581], [3.041, 7.462, 2.891], [8.781, 9.092, 1.393], [3.584, 9.803, 3.25], [2.497, 9.711, 7.651], [1.393, 5.537, 5.571], [6.736, 3.007, 4.366], [4.211, 5.105, 5.689], [10.33, 10.139, 6.809], [5.595, 7.488, 8.03], [0.065, 0.904, 1.496], [3.246, 4.759, 8.547], [10.329, 2.881, 10.078], [8.081, 2.947, 8.523], [0.7, 4.66, 7.804], [5.093, 10.365, 8.23], [0.93, 2.452, 5.003], [9.146, 3.5, 5.718], [0.84, 7.953, 0.504], [10.418, 2.097, 7.695], [9.285, 5.875, 4.931], [0.347, 7.727, 8.211], [8.795, 5.604, 7.563], [2.043, 4.788, 0.511], [8.072, 1.751, 2.646], [5.494, 9.661, 5.871], [8.402, 8.261, 3.952], [3.128, 7.237, 8.151], [9.54, 0.555, 4.298], [2.436, 1.687, 8.506], [8.804, 8.047, 6.655], [4.549, 0.41, 1.336], [5.594, 8.099, 3.159], [6.929, 5.757, 3.578], [5.254, 2.966, 7.999], [4.666, 5.249, 2.593], [8.155, 7.996, 9.249], [0.928, 9.404, 2.825], [3.02, 9.757, 10.383], [0.482, 3.025, 2.532], [1.879, 0.008, 5.002], [4.411, 1.612, 5.056], [5.82, 1.802, 10.107], [8.14, 0.088, 8.239], [0.122, 6.367, 2.753], [8.134, 6.54, 1.434], [3.06, 2.491, 0.225], [6.395, 5.305, 8.697], [6.353, 0.217, 3.524], [0.577, 8.089, 5.191], [5.242, 2.501, 2.328], [6.801, 1.716, 6.298], [5.024, 4.464, 0.151], [6.716, 4.814, 6.199], [6.305, 9.438, 0.757], [2.874, 3.085, 6.485], [3.428, 7.898, 5.348], [7.527, 3.801, 0.621], [2.802, 1.991, 2.912], [10.38, 10.099, 9.551], [8.933, 4.338, 3.04], [8.327, 1.286, 0.189]], "Ti": [[9.341, 1.291, 9.184], [9.408, 3.726, 7.486], [7.662, 1.23, 4.422], [6.62, 8.767, 4.567], [9.359, 8.966, 8.215], [8.838, 6.63, 3.201], [6.38, 3.438, 9.376], [10.452, 9.571, 1.159], [7.01, 6.312, 7.261], [7.508, 8.06, 0.453], [4.341, 1.078, 3.351], [2.155, 8.795, 4.216], [9.648, 9.414, 5.288], [7.788, 4.423, 4.654], [2.66, 4.791, 6.751], [6.603, 0.18, 7.121]], "Zr": [[0.448, 4.347, 4.069], [4.619, 6.516, 4.193], [1.802, 6.428, 1.64], [1.533, 1.194, 6.695], [6.58, 1.01, 1.373], [1.747, 3.47, 9.406], [4.347, 8.825, 1.508], [9.279, 2.843, 1.412], [6.457, 5.26, 1.539], [3.491, 3.645, 1.843], [5.171, 3.17, 6.043], [0.957, 1.155, 3.367]]}}, "run_times": ["melt and quench on the learned potential PET-MAD-S 1.6 (with VASP's single points, to correct its pressure), 6 runs (99 to 102 atoms): 6,133 to 7,364 s each on 4 vCPUs (AMD EPYC, Intel Xeon).", "r²SCAN+rVV10 relaxation in VASP, 6 runs (99 to 102 atoms): 441 to 1,851 s each on 16 vCPUs (AMD EPYC).", "r²SCAN response to a field in VASP, 4 runs (99 to 102 atoms): 1,645 to 2,936 s each on 16 vCPUs (AMD EPYC).", "r²SCAN+rVV10 force constants in VASP, 4 runs (99 to 102 atoms): 589 to 984 s each on 16 vCPUs (AMD EPYC, Intel Xeon).", "r²SCAN+rVV10 elastic constants in VASP, 6 runs (99 to 102 atoms): 1,092 to 1,875 s each on 16 vCPUs (AMD EPYC).", "HSE06 levels in VASP, 4 runs (99 to 102 atoms): 344 to 406 s each on 16 vCPUs (AMD EPYC).", "r²SCAN optical spectrum in VASP, 4 runs (99 to 102 atoms): 847 to 1,215 s each on 16 vCPUs (AMD EPYC)."]}